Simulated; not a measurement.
{"formula": "Fe6CoIr", "space_group": "P4/mmm", "property": "magnetic moments under pressure", "method": {"name": "r²SCAN, from cells of slightly less and more volume with the shape and atoms relaxed, at 0 K", "program": "dft", "known_error": "In our tests of r²SCAN on three strongly magnetic metals, the net moment's fall with pressure was within 12% of the measured one in two of them, but three times too small in YFe₂, and in 29 crystals whose d ln m/d ln V was 1 or more, another meta-GGA found no magnetic order in half, and typically differed by a factor of two in the rest."}, "notes": ["The values leave out spin–orbit coupling.", "The remaining notes are on the crystal's structure and ground state.", "r²SCAN puts the magnetic metals Cr, Fe and Co too low in energy beside many of their compounds, so one that has been made can seem unstable, most of all where that element is among its competing phases.", "The magnetic orders were compared without spin–orbit coupling, which is strong on Ir, and can change which is lowest.", "r²SCAN can give a metal moments that are too large, or that the real one lacks, and can choose the wrong order."], "values": {"log_moment_slope_with_log_volume": 0.41, "hydrostatic_bulk_modulus_GPa": 210}, "structure": {"cell": {"a": 4.09, "c": 5.782}, "sites": [["Fe", "1a", 0, 0, 0], ["Fe", "1d", 0.5, 0.5, 0.5], ["Fe", "4i", 0, 0.5, 0.259], ["Co", "1b", 0, 0, 0.5], ["Ir", "1c", 0.5, 0.5, 0]], "relaxed_in": "r²SCAN", "starting_structure": "a calculated one from the Open Quantum Materials Database"}, "ground_state": {"method": "r²SCAN", "program": "dft", "energy_above_hull_meV_per_atom": 10, "magnetic_order": "ferromagnetic"}, "notes_on_the_results": {"notes": ["With 2% less and more volume (steps of 0.02 in ln V), and the shape and atoms relaxed, in the same magnetic order, the pressure changes by +4.39 and −4.01 GPa, which is a bulk modulus of 210 GPa. Each 1% of volume changes a by 0.33% and c by 0.33%.", "The integral of the spin density's size, which is 2.66 μB per atom, changes by −0.84% when squeezed and by +0.82% when stretched, so d ln m/d ln V is 0.41. The net moment changes by −0.101 and +0.095 μB per formula unit."]}, "run_times": {"this_property": ["r²SCAN relaxation in a fixed cell, 5 runs (8 atoms, 864 k-points, spin-polarised): from 7 s (1 step) to 19 s (3 steps) on 16 vCPUs, summing to 66 s."]}}